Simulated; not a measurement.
{"material": "amorphous Sc₀.₈Ti₀.₂O₁.₆ on Si", "family": "amorphous insulators on silicon, germanium and other cubic channels", "design": {"channel": "Si", "host": "Sc", "guest": "Ti", "share": 0.2, "nitrogen": 0}, "what": "one periodic stack of amorphous Sc₀.₈Ti₀.₂O₁.₆ and Si(001), with two interfaces", "formula": "Sc36Ti9O88Si88", "method": "A stack is periodic, with two abrupt interfaces on Si(001), and has no native oxide, interlayer, hydrogen or fixed charge. The insulator has just enough extra anions to take the electrons of the faces' cut bonds. The insulator was melted and quenched between the faces by the learned potential PET-MAD, with every mass set to 25 u, under restraints that keep the channel whole, its back bonds free of anions, the anions apart and the film unpolarised. Then r²SCAN relaxed it for up to about eight steps at one k-point, with the channel's inner planes held, and lined up the two sides by the potentials at their atoms. The insulator's edges are medians over 6 cells of the glass alone, which PET-MAD quenched and r²SCAN relaxed. They are from PBE0 with 1/ε∞ of exact exchange, in one snapshot of PET-MAD's zero-point and 300 K vibrations. The channel's edges are HSE06's at r²SCAN's lattice, with the valence edge raised as spin–orbit coupling raises r²SCAN's. The code is our DFT code, but for the channel's lattice and spin–orbit shift and the glass's ε∞, which are VASP's.", "check_against_measurements": {"summary": "This method failed its check, against internal photoemission from one group on 12 channels and photoemission from seven groups on silicon. Between channels, a change in the insulator's conduction edge over the channel's valence edge was 0.68 eV off (root mean square), where 0.5 was allowed and predicting no change gives 0.70. A change of insulator was 0.69 eV off for electrons, against 0.64, and 0.87 for holes, against 0.92. Without silica, both were about twice as far off as predicting no change. Against internal photoemission, the conduction edges of insulators other than silica lay 0.5 eV too low on silicon, on average, and 0.5 eV too high on germanium. Barriers for holes were 0.7 eV too high on average, and Al₂O₃'s and HfO₂'s on silicon 0.9 to 2.3 eV too high. Nine of the alloy channels weren't compared, SiGe among them. The channel's gap, which the barrier for electrons subtracts, is unchecked, as are the density, the permittivity and the bonds.", "properties": {}}, "caveats": ["The potential feels no long-range field, and it sets where the ions near the interface end up, and so the interface's dipole. Melting eight pairs again in r²SCAN moved their mean barriers by up to 0.7 eV, and the standard errors leave that out.", "A stack has a gap if r²SCAN gives it over 0.3 eV at its one k-point. The others are averaged in, and the mean is unsound if they are the majority.", "By our own rule, a cell is partly crystallised if its cations' strongest Bragg peak is over half a perfect crystal's. Glassy ones have 0.15 to 0.4 of it, and some lie between.", "The hybrid's gaps of these glasses can miss those of real films by about 2 eV either way. Silica's is 9.9 eV against a measured 8.9 (Afanas'ev and Stesmans, 2000)."], "against_photoemission": "This very pair wasn't compared. In the check's Sc₂O₃ on Si, the insulator's conduction edge over the channel's valence edge is 0.33 eV below one group's measured value, and the barrier for holes is 0.51 eV above what follows from that group's gap of the insulator. This design may miss by another amount.", "this_stack": {"electron_barrier_ev": 0.651, "hole_barrier_ev": 3.77, "r2scan_gap_at_one_k_point_ev": 0.677}, "mean_of_all_stacks": {"electron_barrier_ev": 0.99, "hole_barrier_ev": 3.43, "percent_with_a_gap": 100.0}, "partly_crystallised": false, "strongest_bragg_peak_of_the_cations": 0.363, "mean_atom_of_the_channel_faces": {"bonds_to_insulator_anions": 2.0, "bonds_to_insulator_cations": 0.0, "bonds_along_the_face": 0.0, "share_with_under_four_bonds": 0.0}, "largest_force_left_ev_angstrom": 0.07, "quench_ps": 13.8, "structure_from_learned_potential": {"lattice_angstrom": [[10.88, 0.0, 0.0], [0.0, 10.88, 0.0], [0.0, 0.0, 30.515]], "sites_fractional": [["Si", 0.9796, 0.9897, 0.4452], ["Si", 0.2787, 0.2749, 0.4473], ["Si", 0.0126, 0.5157, 0.4499], ["Si", 0.2288, 0.7225, 0.4481], ["Si", 0.521, 0.0272, 0.4419], ["Si", 0.7283, 0.233, 0.4476], ["Si", 0.4834, 0.4839, 0.4418], ["Si", 0.7699, 0.7819, 0.4492], ["Si", 0.1228, 0.3738, 0.4048], ["Si", 0.3765, 0.1325, 0.3999], ["Si", 0.1227, 0.8725, 0.4043], ["Si", 0.3699, 0.6236, 0.4003], ["Si", 0.6239, 0.371, 0.4004], ["Si", 0.8698, 0.1265, 0.4012], ["Si", 0.628, 0.8785, 0.4011], ["Si", 0.8719, 0.628, 0.4057], ["Si", 0.0001, 0.2499, 0.3582], ["Si", 0.2484, 0.9993, 0.3587], ["Si", 0.9992, 0.7483, 0.3581], ["Si", 0.2451, 0.4977, 0.3568], ["Si", 0.5008, 0.2517, 0.3546], ["Si", 0.7506, 0.0009, 0.3556], ["Si", 0.5, 0.7505, 0.3578], ["Si", 0.7504, 0.5018, 0.3586], ["Si", 0.125, 0.125, 0.312], ["Si", 0.375, 0.375, 0.312], ["Si", 0.125, 0.625, 0.312], ["Si", 0.375, 0.875, 0.312], ["Si", 0.625, 0.125, 0.312], ["Si", 0.875, 0.375, 0.312], ["Si", 0.625, 0.625, 0.312], ["Si", 0.875, 0.875, 0.312], ["Si", 0.0, 0.0, 0.2674], ["Si", 0.25, 0.25, 0.2674], ["Si", 0.0, 0.5, 0.2674], ["Si", 0.25, 0.75, 0.2674], ["Si", 0.5, 0.0, 0.2674], ["Si", 0.75, 0.25, 0.2674], ["Si", 0.5, 0.5, 0.2674], ["Si", 0.75, 0.75, 0.2674], ["Si", 0.125, 0.375, 0.2228], ["Si", 0.375, 0.125, 0.2228], ["Si", 0.125, 0.875, 0.2228], ["Si", 0.375, 0.625, 0.2228], ["Si", 0.625, 0.375, 0.2228], ["Si", 0.875, 0.125, 0.2228], ["Si", 0.625, 0.875, 0.2228], ["Si", 0.875, 0.625, 0.2228], ["Si", 0.0, 0.25, 0.1783], ["Si", 0.25, 0.0, 0.1783], ["Si", 0.0, 0.75, 0.1783], ["Si", 0.25, 0.5, 0.1783], ["Si", 0.5, 0.25, 0.1783], ["Si", 0.75, 0.0, 0.1783], ["Si", 0.5, 0.75, 0.1783], ["Si", 0.75, 0.5, 0.1783], ["Si", 0.125, 0.125, 0.1337], ["Si", 0.375, 0.375, 0.1337], ["Si", 0.125, 0.625, 0.1337], ["Si", 0.375, 0.875, 0.1337], ["Si", 0.625, 0.125, 0.1337], ["Si", 0.875, 0.375, 0.1337], ["Si", 0.625, 0.625, 0.1337], ["Si", 0.875, 0.875, 0.1337], ["Si", 0.006, 0.995, 0.0889], ["Si", 0.2516, 0.2492, 0.0865], ["Si", 0.0024, 0.4981, 0.086], ["Si", 0.2519, 0.7493, 0.0855], ["Si", 0.4996, 1.0, 0.0857], ["Si", 0.7519, 0.2502, 0.088], ["Si", 0.501, 0.5012, 0.0894], ["Si", 0.7485, 0.7513, 0.088], ["Si", 0.1264, 0.3707, 0.0389], ["Si", 0.3809, 0.1295, 0.0388], ["Si", 0.129, 0.8774, 0.0389], ["Si", 0.3813, 0.6205, 0.0412], ["Si", 0.6292, 0.3829, 0.0444], ["Si", 0.8831, 0.1227, 0.0458], ["Si", 0.6252, 0.8736, 0.04], ["Si", 0.8762, 0.6294, 0.0427], ["Si", 0.0134, 0.223, 0.9946], ["Si", 0.2329, 0.0281, 0.9923], ["Si", 0.9765, 0.7714, 0.9955], ["Si", 0.2808, 0.4721, 0.9956], ["Si", 0.4984, 0.278, 0.9957], ["Si", 0.7778, 0.9849, 0.0001], ["Si", 0.5229, 0.7248, 0.9934], ["Si", 0.7342, 0.525, 0.9972], ["O", 0.1949, 0.3075, 0.8264], ["Ti", 0.3697, 0.5436, 0.6038], ["O", 0.4423, 0.9978, 0.5782], ["O", 0.8738, 0.8774, 0.983], ["O", 0.7048, 0.4761, 0.6531], ["O", 0.6944, 0.3875, 0.8802], ["O", 0.783, 0.4702, 0.9506], ["O", 0.419, 0.8081, 0.8305], ["Ti", 0.7914, 0.3301, 0.6709], ["O", 0.0693, 0.9172, 0.7164], ["O", 0.9339, 0.9912, 0.8134], ["O", 0.981, 0.4883, 0.5016], ["Sc", 0.8638, 0.7625, 0.8211], ["O", 0.8009, 0.8673, 0.7208], ["Ti", 0.0752, 0.8922, 0.5856], ["O", 0.93, 0.2584, 0.9531], ["O", 0.6832, 0.8265, 0.802], ["Sc", 0.5263, 0.5788, 0.688], ["O", 0.3166, 0.573, 0.7852], ["Ti", 0.3062, 0.2411, 0.7889], ["Sc", 0.1163, 0.1308, 0.5382], ["O", 0.2657, 0.7427, 0.4997], ["O", 0.8659, 0.3962, 0.7206], ["Sc", 0.8649, 0.3872, 0.539], ["O", 0.9052, 0.7119, 0.6575], ["Ti", 0.6587, 0.7891, 0.7403], ["O", 0.7059, 0.0463, 0.5638], ["Sc", 0.8741, 0.1221, 0.5973], ["Sc", 0.7303, 0.5614, 0.8913], ["Sc", 0.097, 0.3481, 0.6113], ["O", 0.4944, 0.7722, 0.5544], ["Sc", 0.7766, 0.866, 0.6556], ["Sc", 0.0792, 0.6502, 0.6359], ["O", 0.2429, 0.2263, 0.4964], ["O", 0.6559, 0.4133, 0.7871], ["Sc", 0.8714, 0.1547, 0.7995], ["O", 0.4218, 0.4098, 0.6372], ["O", 0.0786, 0.064, 0.6106], ["O", 0.2312, 0.7691, 0.8806], ["O", 0.5106, 0.6269, 0.6203], ["O", 0.4643, 0.7674, 0.9471], ["Sc", 0.034, 0.0703, 0.6796], ["O", 0.1174, 0.6652, 0.7025], ["O", 0.2432, 0.218, 0.5828], ["O", 0.3831, 0.3817, 0.4643], ["O", 0.9835, 0.2547, 0.5614], ["O", 0.2897, 0.9781, 0.9469], ["Sc", 0.2362, 0.5293, 0.7264], ["O", 0.7189, 0.7494, 0.4984], ["O", 0.7494, 0.1492, 0.8692], ["Sc", 0.223, 0.7098, 0.8171], ["O", 0.2163, 0.4467, 0.5628], ["O", 0.1186, 0.5629, 0.8517], ["Sc", 0.3696, 0.8809, 0.5292], ["Sc", 0.2468, 0.8094, 0.6956], ["O", 0.1247, 0.6152, 0.4611], ["O", 0.2676, 0.075, 0.7943], ["Ti", 0.0761, 0.4235, 0.8213], ["O", 0.7387, 0.0525, 0.9544], ["O", 0.8488, 0.5846, 0.8418], ["O", 0.9708, 0.5019, 0.603], ["Sc", 0.7571, 0.2714, 0.9309], ["O", 0.137, 0.8381, 0.6382], ["Sc", 0.3992, 0.9381, 0.7862], ["O", 0.8721, 0.8909, 0.4649], ["Sc", 0.1422, 0.609, 0.538], ["O", 0.0052, 0.1531, 0.7451], ["O", 0.2418, 0.6523, 0.5964], ["O", 0.6671, 0.2432, 0.6959], ["O", 0.9344, 0.9656, 0.5584], ["O", 0.5853, 0.2507, 0.9541], ["O", 0.0147, 0.7114, 0.9491], ["Sc", 0.808, 0.6003, 0.6158], ["O", 0.5569, 0.5638, 0.4768], ["O", 0.4825, 0.4168, 0.7246], ["O", 0.5493, 0.9374, 0.8806], ["Sc", 0.6318, 0.2705, 0.8387], ["Ti", 0.5799, 0.2815, 0.7466], ["Sc", 0.4983, 0.5258, 0.7937], ["Sc", 0.2808, 0.0638, 0.6208], ["O", 0.8735, 0.018, 0.6504], ["O", 0.6249, 0.1264, 0.4597], ["O", 0.0485, 0.0651, 0.4825], ["O", 0.7225, 0.5043, 0.5626], ["O", 0.5715, 0.6408, 0.7504], ["O", 0.3856, 0.3706, 0.9814], ["Ti", 0.5629, 0.1017, 0.5928], ["Sc", 0.8275, 0.4865, 0.7824], ["O", 0.2128, 0.1505, 0.675], ["O", 0.4458, 0.9617, 0.4803], ["O", 0.5329, 0.9134, 0.7412], ["O", 0.2068, 0.9557, 0.5547], ["O", 0.4586, 0.3005, 0.8084], ["Ti", 0.5897, 0.7845, 0.849], ["Sc", 0.7207, 0.9823, 0.8962], ["O", 0.3505, 0.6411, 0.6895], ["O", 0.7448, 0.2682, 0.6091], ["O", 0.0696, 0.4751, 0.7643], ["O", 0.2629, 0.8432, 0.7628], ["Sc", 0.3736, 0.8695, 0.9067], ["O", 0.9596, 0.2608, 0.6578], ["Sc", 0.3492, 0.3225, 0.543], ["O", 0.1234, 0.1269, 0.9798], ["Sc", 0.5972, 0.3916, 0.5987], ["O", 0.7863, 0.299, 0.4901], ["O", 0.7477, 0.7924, 0.8801], ["O", 0.6902, 0.1822, 0.7822], ["Sc", 0.1417, 0.6376, 0.913], ["O", 0.4471, 0.1718, 0.7337], ["O", 0.2328, 0.5309, 0.9506], ["Sc", 0.3478, 0.2826, 0.6835], ["Sc", 0.9623, 0.7536, 0.726], ["O", 0.3784, 0.9117, 0.661], ["O", 0.0307, 0.7308, 0.5675], ["O", 0.6247, 0.7526, 0.6782], ["Sc", 0.5952, 0.6293, 0.5344], ["O", 0.6331, 0.6274, 0.9776], ["O", 0.1651, 0.4228, 0.6683], ["O", 0.733, 0.7719, 0.5932], ["O", 0.4473, 0.1553, 0.6435], ["Sc", 0.7775, 0.8864, 0.543], ["Sc", 0.0449, 0.3248, 0.7189], ["Sc", 0.5194, 0.8179, 0.6202], ["O", 0.5769, 0.6142, 0.8507], ["O", 0.6178, 0.9765, 0.641], ["Sc", 0.0911, 0.9683, 0.7789], ["O", 0.4601, 0.4861, 0.5556], ["O", 0.9272, 0.3375, 0.8157], ["Sc", 0.505, 0.0313, 0.6895], ["O", 0.5188, 0.2474, 0.5644], ["O", 0.2458, 0.3249, 0.7405], ["O", 0.8307, 0.6646, 0.7611], ["O", 0.0427, 0.7788, 0.7932]]}, "structure_after_r2scan": {"lattice_angstrom": [[10.88, 0.0, 0.0], [0.0, 10.88, 0.0], [0.0, 0.0, 30.515]], "sites_fractional": [["Si", 0.9761, 0.987, 0.4473], ["Si", 0.2792, 0.2747, 0.4462], ["Si", 0.0153, 0.517, 0.449], ["Si", 0.231, 0.7229, 0.4476], ["Si", 0.5238, 0.0276, 0.4418], ["Si", 0.7275, 0.2316, 0.4471], ["Si", 0.4822, 0.4816, 0.4414], ["Si", 0.7695, 0.7791, 0.4492], ["Si", 0.123, 0.3732, 0.4048], ["Si", 0.3776, 0.1314, 0.4002], ["Si", 0.1225, 0.8738, 0.4058], ["Si", 0.3709, 0.6237, 0.4005], ["Si", 0.6239, 0.3705, 0.4006], ["Si", 0.8706, 0.1251, 0.4023], ["Si", 0.6284, 0.8773, 0.4016], ["Si", 0.8728, 0.6278, 0.4059], ["Si", 0.9994, 0.2486, 0.3581], ["Si", 0.2482, 0.9992, 0.3586], ["Si", 0.0003, 0.749, 0.3582], ["Si", 0.2454, 0.498, 0.3566], ["Si", 0.5009, 0.2513, 0.3545], ["Si", 0.751, 0.0005, 0.3558], ["Si", 0.5005, 0.7504, 0.3575], ["Si", 0.7502, 0.5014, 0.3583], ["Si", 0.125, 0.125, 0.312], ["Si", 0.375, 0.375, 0.312], ["Si", 0.125, 0.625, 0.312], ["Si", 0.375, 0.875, 0.312], ["Si", 0.625, 0.125, 0.312], ["Si", 0.875, 0.375, 0.312], ["Si", 0.625, 0.625, 0.312], ["Si", 0.875, 0.875, 0.312], ["Si", 0.0, 0.0, 0.2674], ["Si", 0.25, 0.25, 0.2674], ["Si", 0.0, 0.5, 0.2674], ["Si", 0.25, 0.75, 0.2674], ["Si", 0.5, 0.0, 0.2674], ["Si", 0.75, 0.25, 0.2674], ["Si", 0.5, 0.5, 0.2674], ["Si", 0.75, 0.75, 0.2674], ["Si", 0.125, 0.375, 0.2228], ["Si", 0.375, 0.125, 0.2228], ["Si", 0.125, 0.875, 0.2228], ["Si", 0.375, 0.625, 0.2228], ["Si", 0.625, 0.375, 0.2228], ["Si", 0.875, 0.125, 0.2228], ["Si", 0.625, 0.875, 0.2228], ["Si", 0.875, 0.625, 0.2228], ["Si", 0.0, 0.25, 0.1783], ["Si", 0.25, 0.0, 0.1783], ["Si", 0.0, 0.75, 0.1783], ["Si", 0.25, 0.5, 0.1783], ["Si", 0.5, 0.25, 0.1783], ["Si", 0.75, 0.0, 0.1783], ["Si", 0.5, 0.75, 0.1783], ["Si", 0.75, 0.5, 0.1783], ["Si", 0.125, 0.125, 0.1337], ["Si", 0.375, 0.375, 0.1337], ["Si", 0.125, 0.625, 0.1337], ["Si", 0.375, 0.875, 0.1337], ["Si", 0.625, 0.125, 0.1337], ["Si", 0.875, 0.375, 0.1337], ["Si", 0.625, 0.625, 0.1337], ["Si", 0.875, 0.875, 0.1337], ["Si", 0.0061, 0.9941, 0.09], ["Si", 0.25, 0.2495, 0.0872], ["Si", 0.0009, 0.499, 0.0869], ["Si", 0.2489, 0.7508, 0.0869], ["Si", 0.4973, 0.0017, 0.0871], ["Si", 0.7508, 0.2505, 0.0893], ["Si", 0.5006, 0.5007, 0.0907], ["Si", 0.7485, 0.7503, 0.0888], ["Si", 0.1216, 0.3703, 0.0406], ["Si", 0.3774, 0.1289, 0.0399], ["Si", 0.1267, 0.8768, 0.0396], ["Si", 0.3749, 0.6193, 0.045], ["Si", 0.6273, 0.3807, 0.046], ["Si", 0.8809, 0.1215, 0.0487], ["Si", 0.6208, 0.8727, 0.0431], ["Si", 0.875, 0.6281, 0.043], ["Si", 0.0089, 0.221, 0.9981], ["Si", 0.229, 0.0277, 0.9948], ["Si", 0.9736, 0.7727, 0.9969], ["Si", 0.2749, 0.4741, 0.9996], ["Si", 0.4916, 0.2796, 0.9989], ["Si", 0.7743, 0.9826, 0.0053], ["Si", 0.5149, 0.723, 0.9997], ["Si", 0.7281, 0.5249, 1.0], ["O", 0.2078, 0.3047, 0.8237], ["Ti", 0.3786, 0.5437, 0.6061], ["O", 0.4493, 0.9924, 0.579], ["O", 0.8684, 0.8776, 0.9844], ["O", 0.7113, 0.4742, 0.6538], ["O", 0.7013, 0.3771, 0.8805], ["O", 0.7725, 0.4715, 0.9524], ["O", 0.4277, 0.8106, 0.8314], ["Ti", 0.7978, 0.3275, 0.6704], ["O", 0.0772, 0.9121, 0.717], ["O", 0.9567, 0.0139, 0.8115], ["O", 0.9836, 0.4889, 0.5012], ["Sc", 0.8687, 0.7468, 0.8221], ["O", 0.8113, 0.8644, 0.7215], ["Ti", 0.0814, 0.8929, 0.5842], ["O", 0.9207, 0.2575, 0.9577], ["O", 0.6918, 0.8206, 0.8029], ["Sc", 0.5373, 0.5779, 0.689], ["O", 0.3245, 0.5698, 0.7866], ["Ti", 0.3174, 0.2329, 0.7862], ["Sc", 0.1223, 0.1354, 0.5369], ["O", 0.2699, 0.7413, 0.5], ["O", 0.8743, 0.3889, 0.7209], ["Sc", 0.8667, 0.3871, 0.5363], ["O", 0.9099, 0.7134, 0.6573], ["Ti", 0.6663, 0.7918, 0.7405], ["O", 0.7094, 0.0453, 0.563], ["Sc", 0.8785, 0.1198, 0.5975], ["Sc", 0.7325, 0.5493, 0.8917], ["Sc", 0.1011, 0.3507, 0.6081], ["O", 0.495, 0.7668, 0.555], ["Sc", 0.7854, 0.8674, 0.6554], ["Sc", 0.081, 0.6527, 0.6341], ["O", 0.2437, 0.224, 0.4957], ["O", 0.6623, 0.4112, 0.7885], ["Sc", 0.8906, 0.1622, 0.7885], ["O", 0.4364, 0.4121, 0.6404], ["O", 0.0803, 0.0667, 0.6082], ["O", 0.2369, 0.7608, 0.8818], ["O", 0.5173, 0.6284, 0.6221], ["O", 0.4478, 0.763, 0.9547], ["Sc", 0.0447, 0.0634, 0.6782], ["O", 0.1255, 0.6607, 0.7007], ["O", 0.2501, 0.2213, 0.5829], ["O", 0.382, 0.3809, 0.4658], ["O", 0.9851, 0.256, 0.561], ["O", 0.2867, 0.9777, 0.9491], ["Sc", 0.2495, 0.5257, 0.727], ["O", 0.7185, 0.7426, 0.4986], ["O", 0.7288, 0.1361, 0.8779], ["Sc", 0.2288, 0.7053, 0.8187], ["O", 0.2168, 0.4459, 0.5602], ["O", 0.1232, 0.5575, 0.8514], ["Sc", 0.3745, 0.8796, 0.5286], ["Sc", 0.2546, 0.8048, 0.695], ["O", 0.1277, 0.6156, 0.4621], ["O", 0.2764, 0.0678, 0.7932], ["Ti", 0.0893, 0.4198, 0.8188], ["O", 0.7292, 0.0542, 0.9609], ["O", 0.8538, 0.5735, 0.8421], ["O", 0.9753, 0.5056, 0.6054], ["Sc", 0.7473, 0.2624, 0.9348], ["O", 0.1401, 0.8436, 0.6376], ["Sc", 0.4062, 0.9305, 0.785], ["O", 0.8679, 0.8894, 0.4683], ["Sc", 0.1507, 0.6087, 0.5356], ["O", 0.0179, 0.1576, 0.7385], ["O", 0.2477, 0.6462, 0.5991], ["O", 0.675, 0.2432, 0.6976], ["O", 0.927, 0.9499, 0.5656], ["O", 0.5746, 0.2518, 0.9563], ["O", 0.0151, 0.7158, 0.9501], ["Sc", 0.8094, 0.5999, 0.6159], ["O", 0.5543, 0.556, 0.4786], ["O", 0.4921, 0.4211, 0.7283], ["O", 0.556, 0.9157, 0.8892], ["Sc", 0.6384, 0.2561, 0.8406], ["Ti", 0.5866, 0.2808, 0.748], ["Sc", 0.508, 0.5259, 0.7935], ["Sc", 0.2883, 0.0621, 0.6179], ["O", 0.8772, 0.0243, 0.653], ["O", 0.6256, 0.126, 0.4617], ["O", 0.0371, 0.0574, 0.4881], ["O", 0.726, 0.5011, 0.5639], ["O", 0.5815, 0.6421, 0.7512], ["O", 0.3803, 0.3742, 0.9852], ["Ti", 0.5691, 0.1014, 0.5918], ["Sc", 0.8337, 0.4796, 0.7823], ["O", 0.2214, 0.1423, 0.6734], ["O", 0.4523, 0.9627, 0.4818], ["O", 0.544, 0.916, 0.7412], ["O", 0.2149, 0.9609, 0.5547], ["O", 0.4682, 0.2835, 0.8084], ["Ti", 0.5976, 0.7808, 0.851], ["Sc", 0.7246, 0.9708, 0.9043], ["O", 0.3615, 0.6402, 0.6919], ["O", 0.7418, 0.259, 0.6112], ["O", 0.0825, 0.4735, 0.7622], ["O", 0.2702, 0.8335, 0.7625], ["Sc", 0.3742, 0.8652, 0.911], ["O", 0.9653, 0.2653, 0.6551], ["Sc", 0.3529, 0.3252, 0.5405], ["O", 0.1189, 0.1262, 0.9824], ["Sc", 0.6014, 0.3866, 0.5991], ["O", 0.7842, 0.2968, 0.4906], ["O", 0.7575, 0.7842, 0.8806], ["O", 0.7012, 0.1826, 0.7828], ["Sc", 0.1383, 0.6346, 0.9143], ["O", 0.4521, 0.1723, 0.7327], ["O", 0.2242, 0.534, 0.9548], ["Sc", 0.3508, 0.2784, 0.6811], ["Sc", 0.9707, 0.7497, 0.7258], ["O", 0.3862, 0.9095, 0.6615], ["O", 0.0437, 0.7297, 0.5671], ["O", 0.6345, 0.7531, 0.6788], ["Sc", 0.5977, 0.625, 0.5339], ["O", 0.6253, 0.6282, 0.984], ["O", 0.1792, 0.4133, 0.6663], ["O", 0.7321, 0.7717, 0.5937], ["O", 0.4539, 0.154, 0.6424], ["Sc", 0.7758, 0.884, 0.5412], ["Sc", 0.0563, 0.3276, 0.7138], ["Sc", 0.5297, 0.8183, 0.6188], ["O", 0.5806, 0.611, 0.8525], ["O", 0.6258, 0.9777, 0.641], ["Sc", 0.1043, 0.9626, 0.7795], ["O", 0.4645, 0.4837, 0.5579], ["O", 0.9392, 0.3355, 0.8132], ["Sc", 0.5106, 0.0306, 0.6886], ["O", 0.5195, 0.2464, 0.5644], ["O", 0.256, 0.3221, 0.7385], ["O", 0.8437, 0.6574, 0.7616], ["O", 0.048, 0.7793, 0.7959]]}, "definitions": "The barrier for holes is the channel's valence edge less the insulator's, and that for electrons is the insulator's conduction edge less the channel's. By our own rule, the glass's valence edge passes over one filled level for every 20 anions, which in oxides usually puts it 0.2 to 0.7 eV under the highest, and with nitrogen can put it further. Its conduction edge passes over up to as many empty levels that are spread over fewer than ten atoms.", "run_times": ["r²SCAN and HSE06 on the channel's crystal in our DFT code (8 atoms): 26 s on 16 vCPUs (Intel Xeon).", "melt, quench and vibrations of the glass with PET-MAD, 6 runs (104 atoms): 1,713 to 5,032 s each on 4 vCPUs (AMD EPYC).", "r²SCAN relaxation of the glass in our DFT code, 6 runs (104 atoms): 136 to 363 s each on 16 vCPUs (AMD EPYC).", "levels of the glass in our DFT code, once with HSE06 and twice with dielectric-dependent PBE0, 6 runs (104 atoms): 237 to 515 s each on 16 vCPUs (AMD EPYC, Intel Xeon).", "melt and quench of the insulator on the channel with PET-MAD, 10 runs (221 atoms): 498 to 1,504 s each on 16 vCPUs (AMD EPYC, Intel Xeon).", "r²SCAN relaxation of the stack in our DFT code, 10 runs (221 atoms): 108 to 782 s each on 16 vCPUs (AMD EPYC, Intel Xeon)."]}